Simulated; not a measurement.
{"what": "The passage of one Fe atom through graphene with a six-atom hole (one ring).", "series": ["Metals through graphene with a six-atom hole (one ring) (the metal changes)", "Fe through openings in graphene (the opening changes)", "Fe through sheets with a six-atom hole (one ring) (the sheet changes)"], "method": "Plane-wave PAW DFT in our DFT code, with a smooth cutoff about 510 eV, Gaussian smearing of 0.05 eV, a dipole correction and a search for lower electronic states at each minimum and top. Structures, and every value that names no other method, are from r²SCAN+rVV10 on a shifted 2×2 k-mesh, at its own lattice constant. The values of HSE06+rVV10, rev-vdW-DF2, RPBE are single points at those structures, and not their own minima or saddles. HSE06's rVV10 has our DFT code's own fitted damping. RPBE has no dispersion. Each value under energies includes the change that r²SCAN+rVV10 gave on a shifted 4×4 k-mesh. The periodic cell is neutral, with one guest, and the sheet free-standing, with no substrate, metal film or field. Energies are static, with no zero-point or thermal terms, and with collinear spin and no spin–orbit coupling.", "search": "The learned potential PET-MAD-S 1.6 proposed the structures: it dropped the atom on up to ten spots of each face (or of one, where they're alike) and put it at 16 random places in the sheet, all within 3.4 Å of the defect's middle. The minima and tops given here were then relaxed in r²SCAN+rVV10, with every atom free and the cell fixed, the tops by a climbing elastic band. The atom was also dropped into the widest channel in r²SCAN+rVV10 itself. The path is the lowest over all those hops, which may be joined through copies by symmetry. Hops that looked far lower than the highest weren't climbed. No path was tried on which the atom stays behind in place of one of the sheet's, so a lower route may exist. The landings and the path were chosen on the coarser k-mesh. In choosing the deepest minimum, two more within 0.15 eV of the lowest were also compared on the finer one.", "lab_check": "The barriers are unchecked, as we found no measured one for a metal's passage through a known opening. Against related measurements, mostly on supported sheets or bulk crystals, r²SCAN+rVV10 missed two of our marks. Taking a top under the free atom's energy plus 0.3 eV as passable, it gave 4 of 5 reported outcomes (3 of them inferred with DFT's help), but not the only one that was blocked, Au at bilayer silica. For K on graphene it gave a binding 46% (0.46 eV) stronger, and a height just over 7% lower, than those on graphite, against marks of 25% and 7%. It met our marks on 6 bond lengths in graphene's holes (1.2% off on average; 4 are EXAFS fits of N-doped carbon powders) and on adatoms' sites and magnetism (5 of 6 right, but not Co's site).", "known_errors": "The search can miss a lower path or minimum. A second one, with other random starts and twice the effort, moved 5 of 58 random cases' barriers by over 0.1 eV: one down by 0.4 eV (53%), and four up by 8 to 14%. Another learned potential led DFT to a barrier over 0.1 eV lower in 2 of 27 (by 4 to 5%), and to such a deeper minimum in 1 of 28 (by 7% of its binding). Cells about twice as large moved 10 barriers by 0.05 eV on average (1.5% of their mean, but 45% of the smallest), and their binding energies by up to 7%, though the cases that depend most on the k-mesh weren't among them. In 4 cases VASP, on the same structures, differed by up to 0.02 eV in the barrier (at most 8%) and up to 0.13 eV in the binding energy (29% of that one).", "definitions": "A minimum counts if the guest has pulled none of the sheet's atoms from its place and lies within 4.2 Å of the defect's axis, or else only where no other was found. A landing is the lowest such one that an atom dropped from that side relaxed into, which can lie within the sheet, or at which the proposed paths stopped at over 0.5 Å from the middle on that side, if the way from there has the same top. A barrier is the path's top over that landing, so it leaves out the energy to get away again afterwards. The binding energy is the free atom's and the empty sheet's, less that of the deepest minimum that counts, which needn't lie on the path. A height is over the sheet's middle plane, as that lies about the atom. The solid metal is bcc Fe.", "empty_sheet": {"cell": "C66", "unstrained_lattice_constant_A": 2.455, "faces_are_alike": true, "widest_straight_channel_radius_to_the_nuclei_A": 2.92, "buckling_A": 0.0, "cell_moment_muB": {"r²SCAN+rVV10": 0.0, "HSE06+rVV10": 0.0, "rev-vdW-DF2": 0.0, "RPBE": 0.0}, "work_function_of_the_upper_face_eV": 4.36, "about": "This is the lowest form that was found from starts near the plain cut. One whose atoms have hopped to other sites could be lower.", "largest_move_as_the_opening_relaxed_A": 0.09}, "free_atom_moment_muB": {"r²SCAN+rVV10": 4.0, "HSE06+rVV10": 4.0, "rev-vdW-DF2": 4.0, "RPBE": 4.0}, "outcome": "From above the atom relaxes as far as it does from below, so no barrier was found on the way in. What holds it back is the depth of its minimum. In r²SCAN+rVV10 the opening holds the atom 5.5 eV more tightly than the perfect sheet does, so getting away costs more than passing.", "energies": {"barrier_from_above_eV": {"r²SCAN+rVV10": 0.0}, "binding_energy_eV": {"r²SCAN+rVV10": 6.18, "HSE06+rVV10": 5.85, "rev-vdW-DF2": 6.71, "RPBE": 6.14}, "deepest_minimum_over_the_solid_metal_eV": {"r²SCAN+rVV10": -1.29}, "deepest_minimum_over_an_adatom_on_the_perfect_sheet_eV": {"r²SCAN+rVV10": -5.52, "HSE06+rVV10": -5.71, "rev-vdW-DF2": -6.17, "RPBE": -6.16}}, "agreement": {"binding_energy": "The 4 functionals span 0.86 eV (14% of r²SCAN+rVV10's value), and agree on the sign."}, "landing_from_above": {"height_A": 0.0, "nearest_neighbours_A": {"C": [1.91]}, "guest_hirshfeld_moment_muB": 3.04, "guest_bader_charge_e": 1.01, "largest_move_of_a_sheet_atom_A": 0.2, "cell_moment_muB": {"r²SCAN+rVV10": 2.0, "HSE06+rVV10": 2.0, "rev-vdW-DF2": 2.0, "RPBE": 2.0}, "work_function_of_the_upper_face_eV": 4.67}, "structures": {"about": "Cartesian positions in Å, from r²SCAN+rVV10, of the guest and of 24 of the sheet's atoms about its way.", "cell": [[14.728, 0.0, 0.0], [-7.364, 12.755, 0.0], [0.0, 0.0, 14.0]], "empty": ["C -1.22 3.55 0.00", "C 0.00 2.92 0.00", "C -1.23 4.97 0.00", "C 2.46 -2.83 0.00", "C 2.53 -1.46 0.00", "C 2.53 1.46 0.00", "C 3.68 0.71 0.00", "C 1.22 3.55 0.00", "C 2.46 2.83 0.00", "C 1.23 4.97 0.00", "C 3.68 -0.71 0.00", "C -3.69 -3.55 0.00", "C -4.92 -1.42 0.00", "C -4.92 1.42 0.00", "C -3.68 0.71 0.00", "C -2.46 -2.83 0.00", "C -1.22 -3.55 0.00", "C -3.68 -0.71 0.00", "C -2.53 -1.46 0.00", "C -2.53 1.46 0.00", "C -3.69 3.55 0.00", "C -2.46 2.83 0.00", "C 0.00 -2.92 0.00", "C 1.22 -3.55 0.00"], "landing_from_above": ["Fe -0.86 0.49 0.00", "C -1.23 3.52 0.00", "C -0.07 2.74 0.00", "C -1.23 4.94 0.00", "C 2.47 -2.84 0.00", "C 2.54 -1.47 0.00", "C 2.53 1.44 0.00", "C 3.69 0.70 0.00", "C 1.15 3.47 0.00", "C 2.43 2.80 0.00", "C 1.20 4.92 0.00", "C 3.69 -0.72 0.00", "C -3.66 -3.50 0.00", "C -4.90 -1.41 0.00", "C -4.93 1.43 0.00", "C -3.70 0.73 0.00", "C -2.43 -2.74 0.00", "C -1.22 -3.50 0.00", "C -3.67 -0.70 0.00", "C -2.40 -1.31 0.00", "C -2.51 1.45 0.00", "C -3.71 3.55 0.00", "C -2.48 2.84 0.00", "C 0.02 -2.91 0.00", "C 1.24 -3.54 0.00"]}, "run_times": ["relaxation with r²SCAN+rVV10 in our DFT code (2 atoms): 4 s on 8 vCPUs (AMD EPYC).", "starting structures, relaxed by the learned potential PET-MAD-S 1.6 (66 atoms): 50 s on 4 vCPUs (AMD EPYC).", "r²SCAN+rVV10 relaxations in our DFT code, with searches for lower electronic states, 23 runs (66 to 67 atoms): 136 to 1,066 s each on 16 vCPUs (AMD EPYC).", "a search for resting places and paths, by the learned potential PET-MAD-S 1.6 (67 atoms): 134 s on 8 vCPUs (AMD EPYC).", "single points in our DFT code, with searches for lower electronic states, by r²SCAN+rVV10, rev-vdW-DF2, RPBE, 5 runs (1 to 67 atoms): 396 to 2,281 s each on 16 vCPUs (AMD EPYC, AMD EPYC 9755).", "HSE06+rVV10 single point in our DFT code, started from r²SCAN+rVV10's, with searches for lower electronic states, 3 runs (1 to 67 atoms): 25 to 58 s each on one H200.", "r²SCAN+rVV10 relaxation of the solid metal in our DFT code (1 atoms): 9 s on 8 vCPUs (AMD EPYC)."]}